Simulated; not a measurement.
{"formula": "Rb2HoYSe4", "space_group": "P2/m", "property": "orbital make-up of the electronic states", "method": {"name": "r²SCAN+rVV10, with Löwdin's projections of the states", "program": "our DFT code", "known_error": "In our tests on 61 crystals, our DFT code and VASP agreed within 0.05 eV on a centre and 1 point on a share nine times in ten, but another choice of orbitals often changes a share by 10 to 60% of itself, and typically moves a centre by 0.1 eV, or by 0.3 for an early metal's d and 0.7 for a metal's p."}, "notes": ["Our DFT code projects the states on free atoms' orbitals, made orthogonal by Löwdin's method, and our own script averages over energy, so counts and shares are approximate.", "A shell's centre is the mean energy of the middle 80% of its filled states, over all its element's atoms, and its marks are the means around their 10% and 90% points. Its count includes its share of the bonds, so a formally empty shell has one too.", "Energies are from the valence-band top, and states are counted down to −17 eV. A shell may have gaps between its marks, so its centre is a mean and needn't be a level. Weight in a distant band can pull a mark far out, and the centre too.", "The shares of the highest filled and the lowest empty state are means over any states that are degenerate with them. Those within 0.3 eV can differ, since a flatter band nearby can outweigh that state.", "The rest of the states lies in shells that aren't named, such as most elements' outer s, or in no orbital, as between the atoms. Most metals' empty p shells aren't projected on, so their neighbours' counts and shares take in part of that weight.", "The d shells of Ho and Y are wide enough to take in part of the neighbours' states, so their weight in the filled states can be too high.", "These states are calculated without spin–orbit coupling, which would split Rb 4p and Se 4p.", "The remaining notes are on the crystal's structure and ground state.", "Ho is calculated as trivalent, with its 4f electrons held in the core, so their moment and levels are left out. Its PAW file is pslibrary's, regenerated with an added f projector that was set by agreement with VASP.", "The gap in r²SCAN+rVV10 is usually too narrow, but the 4f levels that are left out, above all Pr's and Tb's, can really lie inside a wide gap, and make the real one narrower still."], "structure": {"cell": {"a": 7.247, "b": 4.184, "c": 8.255, "beta": 107.01}, "sites": [["Rb", "1a", 0, 0, 0], ["Rb", "1e", 0.5, 0.5, 0], ["Ho", "1f", 0, 0.5, 0.5], ["Y", "1g", 0.5, 0, 0.5], ["Se", "2m", 0.2307, 0, 0.6967], ["Se", "2n", 0.2659, 0.5, 0.3026]], "relaxed_in": "r²SCAN+rVV10", "starting_structure": "a calculated one from the Alexandria database"}, "values": {"filled_shells": {"Rb 4p": {"electrons_per_atom": 6.0, "centre_eV": -10.52, "lower_mark_eV": -11.0, "upper_mark_eV": -10.3}, "Ho 5d": {"electrons_per_atom": 1.8, "centre_eV": null, "lower_mark_eV": null, "upper_mark_eV": -1.2}, "Y 4d": {"electrons_per_atom": 1.7, "centre_eV": null, "lower_mark_eV": null, "upper_mark_eV": -1.1}, "Se 4p": {"electrons_per_atom": 4.9, "centre_eV": -1.55, "lower_mark_eV": -2.7, "upper_mark_eV": -0.6}}, "shares_within_0.3_eV_of_the_valence_band_top_percent": {"Se 4p": 95, "Y 4d": 1, "Ho 5d": 1, "the rest": 2}, "shares_within_0.3_eV_of_the_conduction_band_bottom_percent": {"Y 4d": 39, "Ho 5d": 34, "Se 4p": 7, "the rest": 19}, "shares_of_the_highest_filled_state_percent": {"Se 4p": 99, "the rest": 1}, "shares_of_the_lowest_empty_state_percent": {"Ho 5d": 40, "Y 4d": 34, "Se 4p": 6, "the rest": 20}}, "ground_state": {"method": "r²SCAN+rVV10", "program": "our DFT code", "energy_above_hull_meV_per_atom": 0, "magnetic_order_without_4f_moments": "none"}, "notes_on_the_results": {"notes": ["Part of Ho 5d lies far down, among the s bands, which pull its lower mark down to −11.1 eV, and can pull its centre too, which comes out at −2.73 eV, so neither is given as a value.", "Part of Y 4d lies far down, among the s bands, which pull its lower mark down to −10.6 eV, and can pull its centre too, which comes out at −2.60 eV, so neither is given as a value.", "The highest energy at which Rb 4p holds most of the states is −10.10 eV, and the next band begins 6.75 eV above that."]}, "run_times": {"this_property": ["Our DFT code, r²SCAN+rVV10 single point with density of states (8 atoms, 96 k-points, 728-point k-mesh for the density of states): 37 s on 16 vCPUs (Intel Xeon)."]}}